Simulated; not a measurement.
{"formula": "TlSrTiCl6", "space_group": "Cc", "property": "magnetic ordering temperature, exchange couplings and magnons", "method": {"name": "r²SCAN+U+rVV10 (U = 1.4 eV on Ti) fit to collinear orders' energies, with a classical Monte Carlo", "program": "The DFT code and UppASD 6.0.2", "known_error": "On oxides and fluorides with a U it was mostly too low, and came within a quarter of the measured ordering temperature for 7 of 9 in our first test but only 1 of 11 in a second, where it gave 0.1 to 2 times the measured one, and it was far too high for a ferromagnetic iodide."}, "notes": ["These values belong to the calculated collinear order, which may well not be the real one, and another order would have others.", "The couplings are from the energies of collinear orders, with the relaxed crystal held. 14 runs were made, in cells of up to 36 atoms. The k-meshes have 12 to 24 points.", "The Curie–Weiss temperature is much rougher than an ordering temperature, and can have the wrong sign where couplings compete.", "With the same couplings, quantum spins S would have mean-field and Curie–Weiss temperatures (S + 1)/S times as large as these classical ones.", "With a U the couplings and magnons may still be too strong. Classical spins order too low, which can hide that in the temperature.", "The values leave out spin–orbit coupling.", "The remaining notes are on the crystal's structure and ground state.", "In our tests on five chlorides and bromides, the gap in r²SCAN with a U was up to 1.5 eV too narrow.", "r²SCAN+U+rVV10 can choose the wrong magnetic order, or give one to a crystal that really has none.", "A U can give moments to a compound with one d electron that really has none, as it does the metal SrVO₃, and VO₂, whose ions really pair.", "With a U, an order of the d orbitals can distort a crystal far more than it really does."], "caution": "Some of these results are doubtful; see the notes after them.", "values": {"curie_temperature_K": null}, "structure": {"cell": {"a": 6.834, "b": 12.068, "c": 11.212, "beta": 90.28}, "sites": [["Tl", "4a", 0, 0.0009, 0], ["Sr", "4a", 0.0009, 0.3341, 0.2942], ["Ti", "4a", 0.0014, 0.3328, 0.86], ["Cl", "4a", 0.0762, 0.1641, 0.7465], ["Cl", "4a", 0.2033, 0.4538, 0.7417], ["Cl", "4a", 0.2058, 0.125, 0.2443], ["Cl", "4a", 0.2719, 0.2787, 0.9867], ["Cl", "4a", 0.2858, 0.2714, 0.4894], ["Cl", "4a", 0.4484, 0.0032, 0.4848]], "relaxed_in": "r²SCAN+U+rVV10 (U = 1.4 eV on Ti)", "starting_structure": "a calculated one from the Alexandria database"}, "ground_state": {"method": "r²SCAN+U+rVV10", "program": "dft", "energy_above_hull_meV_per_atom": 36, "magnetic_order": "ferromagnetic", "kind_of_order_is_decided_in_this_method": false}, "notes_on_the_results": {"notes": ["The fit is too poor for any of the figures below to be given as a value. Such a misfit comes from couplings of more than two spins, from orbitals that are filled differently in different orders, or from longer couplings than could be fitted.", "They are fitted to E = −Σ J e·e over pairs of unit vectors, so a positive J favours parallel spins. There are 6 couplings, out to 6.9 Å, which take in those of longer bonds. Of the couplings, 3 are too small to tell from none, and taken as none. The fit misses the energies by 0.02 meV per spin, where those energies span 0.16 meV per spin. The spins are Ti 1.0 μB, by the orders' net moments.", "The chief couplings in meV, each with the first atom's number of such neighbours: Ti–Ti +0.02 (2 at 6.85 Å), +0.02 (2 at 6.91 Å), +0.05 (2 at 6.93 Å).", "All of one atom's couplings add up to: Ti +0.19 meV.", "In the model this order is stable against every small turn, so no spiral, canting or other order lies lower.", "In a classical Monte Carlo (UppASD) it orders at 0.50 K, against 0.72 K in mean field. The Curie–Weiss temperature is +0.72 K for these classical spins.", "Magnons, by UppASD's linear spin-wave theory without anisotropy: their band is 0.60 meV wide, and the stiffness D of ħω = Dq² is 2.6 meV Å², the geometric mean of three principal values that run from 1.2 to 4.5. That is an exchange stiffness A of 0.00 pJ/m.", "The remaining notes are on the crystal's structure and ground state.", "The crystal's relaxation moved far from the starting structure.", "The crystal's relaxation began in space group P-31c with 18 atoms in the primitive cell, and didn't keep that symmetry.", "The magnetic order is undecided, since the lowest states are too close to rank with confidence.", "The gap depends on the order: in r²SCAN+U+rVV10 and on the same k-points, another state, with opposed spins and no net moment, has a gap that is 0.08 eV wider."]}, "run_times": {"this_property": ["r²SCAN+U+rVV10 single point, 14 runs (spin-polarised): from 12 s (18 atoms, 24 k-points) to 72 s (36 atoms, 12 k-points) on 16 vCPUs (Intel Xeon), summing to 8.6 min.", "UppASD, classical Heisenberg Monte Carlo temperature scan with the model's ground state and spin waves (2 spins and 6 couplings per cell, supercells of some thousands of spins): 18 s on 16 vCPUs (AMD EPYC).", "Together these used 2.4 vCPU-hours."]}}